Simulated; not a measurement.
{"material": "amorphous Si₆₇Al₂₁Zr₁₂ oxynitride with 64% N", "family": "silicate glasses and oxynitrides", "design": {"base": "Si", "second": "Zr", "second_percent": 12, "third": "Al", "third_percent": 21, "fourth": null, "fourth_percent": 0, "nitrogen": 64}, "nominal_atomic_percent": {"Al": 8.62, "N": 37.72, "O": 21.22, "Si": 27.51, "Zr": 4.93}, "method": "One cell of this glass, which learned potentials quenched from the melt and DFT then relaxed. One cell's values scatter about the glass's. Springs kept the hot anions from pairing. So fast a quench leaves more disorder than a real glass has, and the composition may really crystallise or unmix. VASP then calculated the cells in r²SCAN+rVV10 at one k-point, without spin. A cell counts as relaxed if no force is over 0.15 eV/Å. A learned potential proposes how the ions follow a strain or a field, and directions in which it slides are pinned. That can leave one cell's modulus a fifth too high. The moduli are Voigt's averages, an upper bound. Neighbours are counted within 1.32 times the cation's usual distance to its three nearest anions, and their means are over the cations. The mean bond length averages each kind of bond's median. The formation energy is from the elements' crystals and molecules, whose runs had their own cutoff and k-meshes, with no correction. The electrons' responses are plain r²SCAN's. The spectrum is of independent electrons on a finer mesh, with the empty bands raised by HSE06's shift. Tauc's line is fitted where α is 30,000 to 200,000 per cm, and no gap is given where it ends well below the cells' lowest transitions. The index is at 633 nm, from ε∞ in a finite field, with that spectrum's dispersion.", "check_against_measurements": {"summary": "Against measurements on dense films and bulk glasses of oxides and oxynitrides, this method's mean error, and its root-mean-square error in a change, were: density 1% low and 5% (45 cases); Young's modulus 18% low and 21% (29 cases); index 1% high and 3% (34 cases); dielectric constant κ 3% low and 37% (76 cases); Tauc gap 13% low and 23% (31 cases, and 1 with no value). Over amorphous materials of all sorts, they were 1% high and 2% for 50 bond lengths, and 1% high and 13% for 53 coordination numbers. No formation energy or thermal conductivity was compared.", "properties": {"density": {"bar": "met", "least_change_taken_as_resolved": "12%"}, "Young's modulus": {"bar": "missed, with an error in a change of 21% (23% among films), against a bar of 11% and 64% for predicting no change", "least_change_taken_as_resolved": "26%"}, "refractive index": {"bar": "missed, with an error in a change of 4.1% among films, against a bar of 3.5% and 19% for predicting no change", "least_change_taken_as_resolved": "7%"}, "dielectric constant κ": {"bar": "missed, with an error in a change of 37% (45% among films), against a bar of 15% and 90% for predicting no change", "least_change_taken_as_resolved": "45%"}, "Tauc gap": {"bar": "missed, with an error in a change of 23%, against a bar of 9% and 39% for predicting no change", "least_change_taken_as_resolved": "26%"}, "mean bond length": {"bar": "missed, with an error in a change of 2.7% among films, against a bar of 2% and 22% for predicting no change", "least_change_taken_as_resolved": "4%"}, "mean coordination number": {"bar": "missed, with an error in a change of 13% (15% among films), against a bar of 10% and 69% for predicting no change", "least_change_taken_as_resolved": "17%"}}}, "atoms_in_the_cell": {"Al": 9, "N": 37, "O": 22, "Si": 27, "Zr": 5}, "density_g_per_cm3": 3.274, "youngs_modulus_gpa": 160.091, "mean_coordination": 4.171, "mean_bond_length_angstrom": 1.798, "formation_energy_ev_per_atom": -1.831, "static_dielectric_constant": 9.849, "refractive_index": 1.983, "tauc_gap_ev": 3.462, "bulk_modulus_gpa": 123.795, "shear_modulus_gpa": 62.318, "electronic_dielectric_constant": 3.802, "hse06_gap_between_levels_at_gamma_ev": 3.804, "failures": [], "structure_from_the_learned_potential": {"cubic_cell_side_angstrom": 10.581, "positions_angstrom": {"Al": [[8.036, 1.929, 5.116], [7.276, 1.464, 7.988], [3.004, 6.17, 5.081], [5.477, 6.239, 2.617], [10.234, 2.869, 10.393], [6.666, 0.528, 3.317], [1.681, 0.473, 4.008], [3.763, 7.638, 8.038], [0.189, 7.117, 0.734]], "N": [[4.967, 8.694, 9.011], [0.281, 9.768, 4.281], [9.468, 6.681, 4.571], [5.139, 4.413, 2.721], [9.189, 6.055, 7.157], [0.589, 8.13, 6.412], [4.536, 7.32, 1.108], [9.522, 2.116, 3.95], [8.998, 3.42, 1.383], [1.608, 6.973, 4.192], [10.225, 9.421, 8.786], [10.031, 6.199, 2.164], [7.742, 9.431, 10.277], [6.905, 2.403, 3.549], [0.523, 1.227, 10.196], [4.156, 0.762, 9.035], [2.819, 9.539, 4.593], [8.065, 0.722, 1.95], [4.575, 6.681, 4.167], [5.542, 0.193, 0.822], [1.826, 2.221, 4.698], [3.49, 4.765, 0.712], [3.011, 2.028, 0.611], [1.265, 0.464, 2.223], [7.051, 10.213, 7.647], [8.062, 2.822, 6.743], [0.844, 3.955, 0.705], [9.701, 6.882, 9.841], [2.848, 9.912, 0.294], [0.381, 4.372, 3.574], [2.8, 4.726, 6.309], [7.697, 1.62, 9.823], [3.648, 6.12, 9.0], [6.344, 5.287, 0.554], [7.458, 0.215, 4.943], [9.624, 3.963, 8.898], [5.52, 2.859, 0.192]], "O": [[10.212, 8.834, 0.798], [5.043, 10.353, 3.532], [4.468, 2.946, 4.862], [6.712, 4.754, 8.608], [3.662, 7.427, 6.336], [9.756, 1.463, 7.893], [2.496, 8.806, 8.428], [0.017, 3.443, 6.185], [1.071, 5.774, 8.27], [4.485, 0.245, 6.317], [3.137, 2.254, 7.035], [1.294, 0.132, 7.584], [2.392, 3.696, 9.071], [5.746, 2.234, 7.584], [7.272, 7.577, 8.728], [5.709, 8.832, 5.518], [8.322, 8.418, 6.112], [1.869, 6.999, 0.534], [7.15, 6.536, 2.958], [6.612, 4.546, 4.998], [6.001, 6.501, 6.74], [8.622, 8.616, 2.822]], "Si": [[9.288, 8.595, 9.972], [7.306, 0.393, 0.387], [8.424, 2.331, 2.606], [0.306, 2.989, 4.596], [10.37, 4.424, 1.935], [0.263, 6.058, 3.792], [9.62, 3.014, 7.409], [7.277, 9.631, 6.082], [0.952, 9.107, 7.724], [4.398, 9.92, 5.013], [10.034, 5.722, 8.608], [8.618, 7.059, 3.111], [4.406, 1.403, 7.484], [6.717, 9.095, 8.881], [3.021, 3.08, 5.656], [5.724, 3.603, 4.026], [4.569, 1.481, 0.034], [3.637, 9.783, 9.364], [3.298, 6.379, 0.275], [1.83, 0.766, 0.702], [0.152, 0.5, 8.731], [9.559, 7.368, 6.134], [2.414, 3.596, 0.156], [5.07, 4.213, 1.085], [2.491, 4.981, 8.064], [1.341, 8.582, 4.831], [5.184, 7.229, 5.584]], "Zr": [[5.88, 6.4, 9.534], [7.389, 3.672, 10.209], [9.933, 10.135, 2.55], [4.2, 9.309, 1.692], [7.406, 4.972, 6.727]]}}, "structure_relaxed_by_dft": {"cubic_cell_side_angstrom": 10.568, "positions_angstrom": {"Al": [[8.045, 1.877, 5.077], [7.308, 1.472, 7.976], [2.985, 6.156, 5.105], [5.425, 6.316, 2.656], [10.208, 2.865, 10.388], [6.623, 0.522, 3.257], [1.722, 0.448, 4.021], [3.676, 7.634, 8.067], [0.177, 7.114, 0.723]], "N": [[4.949, 8.671, 8.966], [0.286, 9.781, 4.315], [9.424, 6.649, 4.573], [5.236, 4.468, 2.648], [9.212, 6.039, 7.146], [0.574, 8.124, 6.42], [4.401, 7.387, 1.3], [9.549, 2.064, 3.913], [8.97, 3.434, 1.383], [1.592, 6.958, 4.207], [10.161, 9.388, 8.787], [10.015, 6.195, 2.174], [7.685, 9.421, 10.283], [6.912, 2.393, 3.534], [0.479, 1.204, 10.235], [4.215, 0.775, 9.037], [2.826, 9.495, 4.618], [8.08, 0.724, 1.93], [4.573, 6.618, 4.243], [5.522, 0.238, 0.917], [1.874, 2.211, 4.665], [3.445, 4.792, 0.762], [2.997, 2.038, 0.607], [1.394, 0.332, 2.228], [7.047, 10.214, 7.641], [8.099, 2.806, 6.678], [0.827, 3.946, 0.717], [9.652, 6.837, 9.846], [2.835, 9.913, 0.242], [0.361, 4.353, 3.581], [2.784, 4.717, 6.317], [7.663, 1.633, 9.827], [3.647, 6.105, 9.001], [6.257, 5.355, 0.357], [7.414, 0.188, 4.906], [9.656, 3.937, 8.877], [5.503, 2.9, 0.173]], "O": [[10.151, 8.813, 0.799], [5.021, 10.325, 3.568], [4.497, 3.035, 4.835], [6.841, 4.648, 8.489], [3.641, 7.407, 6.371], [9.663, 1.438, 7.937], [2.464, 8.837, 8.414], [0.066, 3.372, 6.18], [1.08, 5.784, 8.275], [4.489, 0.229, 6.336], [3.177, 2.261, 7.021], [1.232, 0.161, 7.605], [2.384, 3.692, 9.078], [5.789, 2.243, 7.523], [7.316, 7.61, 8.673], [5.702, 8.778, 5.558], [8.288, 8.389, 6.103], [1.844, 7.009, 0.467], [7.128, 6.599, 2.856], [6.712, 4.595, 4.874], [5.972, 6.4, 6.8], [8.662, 8.632, 2.872]], "Si": [[9.207, 8.549, 9.961], [7.268, 0.396, 0.404], [8.419, 2.317, 2.587], [0.337, 2.948, 4.579], [10.346, 4.421, 1.94], [0.247, 6.04, 3.805], [9.636, 2.986, 7.399], [7.264, 9.622, 6.078], [0.911, 9.112, 7.729], [4.401, 9.879, 5.046], [10.031, 5.701, 8.607], [8.606, 7.063, 3.098], [4.443, 1.412, 7.483], [6.689, 9.099, 8.872], [3.048, 3.089, 5.643], [5.76, 3.637, 3.958], [4.576, 1.503, 0.067], [3.657, 9.791, 9.335], [3.307, 6.411, 0.325], [1.845, 0.753, 0.688], [0.088, 0.478, 8.771], [9.544, 7.361, 6.131], [2.405, 3.609, 0.176], [5.055, 4.277, 1.025], [2.492, 4.974, 8.073], [1.333, 8.574, 4.852], [5.169, 7.178, 5.653]], "Zr": [[5.906, 6.299, 9.214], [7.383, 3.685, 10.206], [9.948, 10.132, 2.56], [4.029, 9.351, 1.788], [7.498, 4.923, 6.604]]}}, "run_times": ["melt and quench on the learned potential PET-MAD-S 1.6 (with VASP's single points, to correct its pressure), 6 runs (100 to 102 atoms): 4,531 to 6,334 s each on 4 vCPUs (AMD EPYC, Intel Xeon).", "r²SCAN+rVV10 relaxation in VASP, 6 runs (100 to 102 atoms): 174 to 436 s each on 16 vCPUs (AMD EPYC, Intel Xeon).", "r²SCAN response to a field in VASP, 4 runs (100 to 102 atoms): 1,120 to 1,624 s each on 16 vCPUs (AMD EPYC).", "r²SCAN+rVV10 force constants in VASP, 4 runs (100 to 102 atoms): 432 to 769 s each on 16 vCPUs (AMD EPYC, Intel Xeon).", "r²SCAN+rVV10 elastic constants in VASP, 6 runs (100 to 102 atoms): 630 to 1,238 s each on 16 vCPUs (AMD EPYC).", "HSE06 levels in VASP, 4 runs (100 to 102 atoms): 115 to 251 s each on 16 vCPUs (AMD EPYC, Intel Xeon).", "r²SCAN optical spectrum in VASP, 4 runs (100 to 102 atoms): 412 to 725 s each on 16 vCPUs (AMD EPYC, Intel Xeon)."]}